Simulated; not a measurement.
{"formula": "MgAgInSn", "space_group": "Cm", "property": "optical response and colour of a metal", "method": {"name": "r²SCAN", "program": "dft", "known_error": "In our tests on 21 metals, its reflectance near 633 nm missed the measured one by 4 percentage points in the median, but by 19 to 28 in copper, TiN and AuAl₂, and in an earlier test by 38 in VN."}, "notes": ["The spectrum is that of independent particles, without local fields or spin–orbit coupling. The free electrons' damping isn't calculated, but taken as 0.1 eV. The transitions between bands are smeared by 0.1 eV, and their lifetimes, which would smooth peaks and dips, are left out.", "A reflectance is a flat surface's at normal incidence, and the colour is that of its mirror reflection in daylight. They and ε are means over polarisations. The film is free-standing and has that mean ε, and the sunlight is AM1.5G. The sphere is far smaller than the wavelength, and a value for a range is a mean over photon energy.", "r²SCAN puts the filled d bands of Ag too high, so any transitions from them begin too low, in a true metal by some tenths of an eV.", "The lowest plasmon is taken as the first energy at which ε₁ rises through zero with an ε₂ under 2, or under 5 if that zero is sharp. The strongest peak of energy loss can lie far higher. Over 8 eV ε₁ often grazes zero, so the plasmon can be many eV wide, and another zero could have counted. Its energy hasn't been tested against measurement.", "The remaining notes are on the crystal's structure and ground state.", "r²SCAN puts grey tin, the reference for Sn, about 0.1 eV per atom too far below white tin, the metal (against the real difference in Mehl et al., arXiv:2010.07168). So a metal's formation energy can be about 0.1 eV too high for each Sn atom, as our fit to measured intermetallics also finds, with a wide scatter. That changes its energy above the hull only where elemental Sn is a competing phase."], "caution": "The crystal's structure or ground state is in some doubt; see the notes after the results.", "structure": {"cell": {"a": 8.998, "b": 4.422, "c": 5.999, "beta": 126.28}, "sites": [["Mg", "2a", 0, 0, 0], ["Ag", "2a", 0.3892, 0, 0.2126], ["In", "2a", 0.1692, 0, 0.6438], ["Sn", "2a", 0.7622, 0, 0.3808]], "relaxed_in": "r²SCAN", "starting_structure": "a calculated one from the Alexandria database"}, "values": {"unscreened_plasma_energy_of_free_electrons_eV": 4.75, "least_unscreened_plasma_energy_over_polarisations_eV": 3.22, "polarisation_of_plasmon_and_onset": "in the direction in which the crystal conducts best", "lowest_plasmon_eV": 11.38, "interband_onset_eV": null, "reflectance_percent": {"450 nm": 70, "550 nm": 69, "633 nm": 66, "650 nm": 65}, "permittivity_at_633_nm": {"ε1": -6.0, "ε2": 33}, "interband_ε2": {"0.5 eV": 49, "0.75 eV": 68, "1 eV": 41, "1.25 eV": 31, "1.5 eV": 33, "2 eV": 33, "3 eV": 15, "5 eV": 2.7}, "plasmonic_quality_−ε1/ε2_at_633_nm": 0.18, "colour_CIELAB": {"L*": 86, "a*": -2, "b*": -1, "C*": 2}, "sunlight_absorbed_by_an_opaque_piece_percent": 32, "daylight_through_a_10_nm_film_percent": 13, "width_of_hyperbolic_range_eV": 0.0, "absorption_of_a_small_sphere_in_water_um2_per_um3": {"400 to 700 nm": 9.4, "700 to 1350 nm": 3.6}, "mean_interband_ε2_from_800_to_2500_nm": 45}, "ground_state": {"method": "r²SCAN", "program": "dft", "energy_above_hull_meV_per_atom": 92, "magnetic_order": "none"}, "notes_on_the_results": {"notes": ["The free electrons' plasma energy is 4.75 eV (5.8 at 22° from a, 4.9 along b and 3.2 at 59° from c). The plasmon is given for light polarised in the direction in which the crystal conducts best. With the transitions between bands, the lowest plasmon lies at 11.38 eV, where that polarisation's ε₁ rises through zero and ε₂, with the free electrons' part, is 0.58.", "Up to 8 eV, the mean ε₂ of the transitions between bands has a local peak of 68 at 0.8 eV. For light polarised in the direction in which the crystal conducts best, the ε₂ of the transitions between bands is already over 1 at 0.3 eV, the lowest energy that is looked at, so no onset is given. A clear window, in which it stays under 1 just above the plasmon, is looked for only where the plasmon lies under 5 eV.", "At 633 nm, by axis, ε is −24 + 32i at 4° from a, −1.9 + 28i along b and 8.1 + 40i nearly perpendicular to the ab plane. Depending on the polarisation, the reflectance runs from 60 to 76%, a contrast of 16 points.", "The absorption of a small sphere of it in water has no strong, clear peak between 0.5 and 5 eV, but rises to 158 μm² per μm³ by 5 eV. The sphere's plasmon needs ε₁ near −3.5 and a small ε₂.", "From 0.42 eV to 2.13 eV, ε₁ is negative for one polarisation and positive for another. But to count as hyperbolic it has to be larger in size than ε₂ in both, and no such range is 0.05 eV wide. Within that stretch it comes nearest at 1.24 eV, where ε is −30 + 41i at 11° from a and 19 + 28i at 47° from c.", "The remaining notes are on the crystal's structure and ground state.", "The crystal's relaxation moved far from the starting structure."]}, "run_times": {"this_property": ["r²SCAN single point with independent-particle optics (4 atoms, 600 k-points, 300-point k-mesh for the optics, 57 bands, k·p interpolation between the k-points): 76 s on 4 vCPUs (Intel Xeon)."]}}